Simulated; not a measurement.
{"formula": "FeGa2S4", "space_group": "P-3m1", "property": "band gap", "method": {"name": "HSE06, without phonons or spin–orbit coupling", "program": "dft", "known_error": "In our tests on 44 magnetic insulators of 3d metals, HSE06 missed the measured gap, mostly an edge of absorption, by 0.7 eV on average, and was usually too wide."}, "notes": ["Whether the gap is direct is judged in the zone of the magnetic cell, which is 4 times as large as the crystal's primitive cell and folds its bands.", "HSE06 can open a false gap in a magnetic chalcogenide, pnictide or intermetallic compound of V, Cr, Fe, Co or Ni that is really a metal, or make a real gap far too wide: in one of our tests three times the measured one.", "The remaining notes are on the crystal's structure and ground state.", "A real form can lie above another if it is made at high pressure or temperature. DFT can also misrank two forms, as r²SCAN puts rutile above anatase, and hcp Co above bcc.", "r²SCAN+rVV10 can choose the wrong magnetic order, or give one to a crystal that really has none."], "caution": "The crystal's structure or ground state is in some doubt; see the notes after the results.", "structure": {"cell": {"a": 3.638, "c": 12.182}, "sites": [["Fe", "1a", 0, 0, 0], ["Ga", "2d", "1/3", "2/3", 0.2864], ["S", "2d", "1/3", "2/3", 0.1059], ["S", "2d", "1/3", "2/3", 0.6305]], "relaxed_in": "r²SCAN+rVV10", "starting_structure": "a measured one from the Crystallography Open Database"}, "values": {"band_gap_eV": 1.86, "gap_type": "indirect", "least_direct_gap_eV": 1.9}, "ground_state": {"method": "r²SCAN+rVV10", "program": "dft", "energy_above_hull_meV_per_atom": 27, "band_gap_eV": 0.65, "magnetic_order": "antiferromagnetic"}, "notes_on_the_results": {"notes": ["The remaining notes are on the crystal's structure and ground state.", "The crystal lies 27 meV per atom above another structure of this formula, one from our own calculations in space group P-42m.", "In its magnetic order, a distortion shifts atoms by up to 0.07 Å, which is averaged out in the structure that is given."]}, "run_times": {"this_property": ["HSE06 single point with band energies (28 atoms, 18 k-points, bands at 4 k-points, spin-polarised): 61 min on 16 vCPUs (AMD EPYC)."]}}